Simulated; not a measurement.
{"formula": "Hf4CuSnC2", "space_group": "P-6m2", "property": "Bader charges", "method": {"name": "r²SCAN, with Bader's analysis of the density", "program": "our DFT code", "known_error": "In our tests on over 100 crystals, our DFT code's and VASP's mean charges of an element differed by 0.01 e in the median, and by about 0.3 e at most, in perchlorates, where our DFT code's match a calculation with all the electrons."}, "notes": ["A Bader charge is not an oxidation state: in a salt it's usually smaller, and in an alloy it also counts how the atoms share the space.", "Our own script averages the atoms' charges, and gives any maximum of the density on a bond between two like atoms of a non-metal or metalloid to those atoms.", "Electrons between the atoms, as in an electride, count as an atom's unless the density has a maximum there.", "The values leave out spin–orbit coupling."], "values": {"mean_charges_e": {"Hf": 1.67, "Cu": -1.22, "Sn": -0.98, "C": -2.23}, "mean_basin_volumes_Å3": {"Hf": 13.6, "Cu": 21.2, "Sn": 27.1, "C": 14.0}}, "structure": {"cell": {"a": 3.295, "c": 13.909}, "sites": [["Hf", "2g", 0, 0, 0.3276], ["Hf", "2h", "1/3", "2/3", 0.1465], ["Cu", "1a", 0, 0, 0], ["Sn", "1d", "1/3", "2/3", 0.5], ["C", "2i", "2/3", "1/3", 0.2401]], "relaxed_in": "r²SCAN", "starting_structure": "a calculated one from the Open Quantum Materials Database"}, "ground_state": {"method": "r²SCAN", "program": "our DFT code", "energy_above_hull_meV_per_atom": 100, "magnetic_order": "none"}, "run_times": {"this_property": ["Our DFT code, r²SCAN single point with Bader charges (8 atoms, 900 k-points): 81 s on 4 vCPUs (Intel Xeon)."]}}